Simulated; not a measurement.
{"material": "PdSn on ZnO(000-1)", "family": "contacts to zinc oxide and gallium oxide", "design": {"semiconductor": "ZnO", "face": "(000-1)", "contact": "PdSn"}, "name": "PdSn on ZnO(000-1)", "semiconductor": "ZnO", "semiconductor_face": "(000-1)", "contact": "PdSn", "contact_structure": "relaxed from COD 9008938", "contact_space_group": "Pnma", "spin": "none, so any magnetic order is left out", "terminating_element": null, "segregated_element": null, "method": "Periodic cells of alternating semiconductor and contact, each with two interfaces and its own orientation of the contact, which takes the strain. The learned potential PET-MAD chose each cell's endings and arrangement. Our DFT code then relaxed all but the semiconductor's middle in r²SCAN (PAW, 480 eV). A barrier joins r²SCAN's Fermi level to the bulk's HSE06 band edges through the electrostatic potential in that middle, with spin–orbit coupling in the valence edge. It is the named face's, and the interface energy is the mean of that face's and the opposite one's. The interface energy is against the bulk semiconductor and the strained contact, whose strain energy is the learned potential's, at the chemical potentials given, which are in the middle of any range that is left free, and against the pure element for any added atoms. That with no reservoir has each cell at the potentials that favour it least, of those that the two crystals allow. A relaxation has settled once its forces are under 0.12 eV/Å and the next step promises under 0.03 eV, or once they are under 0.35 eV/Å and two steps have gained under 0.03 eV.", "check_against_measurements": {"summary": "This method failed its comparison with measurements on such contacts. Against published electron barriers of 28 contacts on ZnO and β-Ga₂O₃, it was 0.57 eV off (root mean square), and 0.28 eV too low on average. The difference between two contacts was 0.75 eV off, which is worse than the 0.25 eV of predicting none, as it makes barriers vary with the metal far more than measured ones do. Compounds and interface energies are unchecked. That comparison came before the search was made to favour stoichiometric faces, and a rerun of most of its cases was still worse than predicting none. The calculated gaps of ZnO and β-Ga₂O₃ are only 2.50 and 4.19 eV, against a measured 3.35 (as quoted in Allen's thesis, University of Canterbury, 2008) and 4.88 (as quoted by Mock et al., Physical Review B 96, 245205, 2017), so hole barriers are probably too low. So these values are this method's, and aren't known to be a real contact's.", "properties": {}}, "notes": ["on this polar face the barrier is rough, as the potential's slope in the semiconductor's middle is followed in a straight line to the face", "every interface is clean and at 0 K; the search lets the outer 3 to 4 Å of each crystal mix, which for a reactive metal can take up most or all of the contact, as that may be only 11 Å thick", "the search is short and can miss the lowest arrangement, and the barriers have no image lowering or band bending", "the k-mesh is shifted to leave out the zone's centre, so states at a band's very edge aren't sampled; a negative barrier means that the Fermi level lies in the band, and its size is rough", "VASP supplied the band edges' small steps from the k-mesh to the true extrema, and the spin–orbit shift", "in choosing the cells, any more or less O than a stoichiometric face has was priced at whichever end of the semiconductor's range of chemical potentials favours it least", "the search could add or remove outer atoms, so the element that meets the contact needn't be the one that usually ends this face"], "caution": "Some of these results are doubtful; see the notes after them.", "electron_barrier_eV": 0.34, "hole_barrier_eV": 2.16, "hse06_band_gap_eV": 2.5, "interface_energy_J_per_m2": 1.44, "interface_energy_with_no_reservoir_J_per_m2": 1.63, "values_are": "means over the cells", "cells_without_a_result": 0, "barrier_standard_error_eV": 0.27, "barrier_standard_error_is": "from these cells' scatter", "chemical_potentials_against_the_elements_eV": {"Zn": -1.64, "O": -1.64, "Pd": -0.57, "Sn": -0.57}, "cells": [{"contact_face": "(100)", "contact_strains_percent": [0.3, -4.8], "area_angstrom2": 72.7, "formula": "O72Pd24Sn30Zn72", "electron_barrier_eV": 0.07, "hole_barrier_eV": 2.43, "interface_energy_J_per_m2": 1.43, "rough_electron_barrier_at_the_opposite_face_eV": -0.32, "k_mesh": [4, 2, 1], "largest_force_eV_per_angstrom": 0.111, "relaxation_settled": true, "thickest_mixed_layer_angstrom": 0.0, "contact_atoms": 54, "contact_atoms_over_3.6_angstrom_from_the_semiconductors": 42, "structure_from_the_learned_potential": {"lattice_angstrom": [[6.478, 0.0, 0.0], [0.0, 11.219, 0.0], [-0.307, 2.357, 39.115]], "species": ["Sn", "Sn", "Sn", "Pd", "Pd", "Pd", "Pd", "Pd", "Pd", "Sn", "Sn", "Sn", "Sn", "Sn", "Sn", "Zn", "Zn", "Zn", "Zn", "Zn", "Zn", "Zn", "O", "O", "O", "O", "Zn", "O", "O", "O", "O", "Zn", "Zn", "Zn", "Zn", "Zn", "Zn", "Zn", "Zn", "O", "O", "O", "O", "O", "O", "O", "O", "Zn", "Zn", "Zn", "Zn", "Zn", "Zn", "Zn", "Zn", "O", "O", "O", "O", "O", "O", "O", "O", "Zn", "Zn", "Zn", "Zn", "Zn", "Zn", "Zn", "Zn", "O", "O", "O", "O", "O", "O", "O", "O", "Zn", "Zn", "Zn", "Zn", "Zn", "Zn", "Zn", "Zn", "O", "O", "O", "O", "O", "O", "O", "O", "Zn", "Zn", "Zn", "Zn", "Zn", "Zn", "Zn", "Zn", "O", "O", "O", "O", "O", "O", "O", "O", "Zn", "Zn", "Zn", "Zn", "Zn", "Zn", "Zn", "Zn", "O", "O", "O", "O", "O", "O", "O", "O", "Zn", "Zn", "Zn", "Zn", "Zn", "Zn", "Zn", "Zn", "O", "O", "O", "O", "O", "O", "O", "O", "Zn", "Zn", "Zn", "Zn", "Zn", "Zn", "Zn", "Zn", "O", "O", "O", "O", "O", "O", "O", "O", "Sn", "Sn", "Sn", "Sn", "Sn", "Sn", "Pd", "Pd", "Pd", "Pd", "Pd", "Pd", "Sn", "Sn", "Sn", "Sn", "Sn", "Sn", "Pd", "Pd", "Pd", "Pd", "Pd", "Pd", "Sn", "Sn", "Sn", "Sn", "Sn", "Sn", "Pd", "Pd", "Pd", "Pd", "Pd", "Pd", "Sn", "Sn", "Sn"], "cartesian_positions_angstrom": [[0.621, 4.735, -16.178], [0.639, 0.895, -16.202], [0.43, 8.426, -16.272], [4.61, 0.827, -15.172], [2.088, 6.685, -15.126], [4.596, 4.792, -15.119], [2.092, 10.171, -15.112], [2.054, 2.808, -14.924], [4.607, 8.441, -14.807], [5.859, 2.79, -13.623], [6.118, 6.515, -13.545], [6.12, 10.367, -13.549], [2.686, 4.821, -13.262], [2.773, 0.816, -13.269], [2.518, 8.412, -13.16], [6.472, 5.678, -10.895], [6.452, 11.19, -10.892], [1.628, 8.419, -10.698], [3.195, 5.581, -10.757], [3.217, 0.058, -10.752], [1.634, 2.815, -10.463], [4.945, 2.798, -10.916], [0.018, 3.824, -10.161], [4.812, 6.531, -10.135], [4.884, 0.951, -10.162], [0.008, 9.345, -10.093], [4.832, 8.429, -10.485], [1.597, 6.544, -10.084], [1.536, 0.924, -10.091], [3.241, 9.433, -10.047], [3.328, 3.681, -10.121], [1.609, 6.544, -8.097], [4.869, 0.95, -8.161], [0.01, 9.362, -8.078], [1.592, 0.922, -8.082], [4.847, 6.528, -8.107], [3.229, 9.388, -8.043], [-0.013, 3.777, -8.134], [3.282, 3.734, -8.103], [4.855, 8.411, -7.534], [4.889, 2.803, -7.518], [1.619, 2.825, -7.563], [3.231, 5.601, -7.518], [3.245, 0.046, -7.51], [1.623, 8.417, -7.501], [-0.012, 5.624, -7.502], [6.455, 11.222, -7.497], [-0.004, 5.612, -5.508], [1.619, 8.415, -5.501], [-0.008, 0.005, -5.503], [1.619, 2.813, -5.546], [3.236, 5.606, -5.517], [4.857, 8.413, -5.523], [3.24, 0.018, -5.51], [4.866, 2.806, -5.519], [4.852, 6.548, -4.919], [6.473, 9.351, -4.919], [4.858, 0.943, -4.909], [6.486, 3.742, -4.921], [1.619, 6.545, -4.916], [3.242, 9.361, -4.925], [1.614, 0.949, -4.924], [3.238, 3.736, -4.927], [4.858, 6.545, -2.929], [6.478, 9.35, -2.929], [4.858, 0.935, -2.929], [6.478, 3.74, -2.929], [1.619, 6.545, -2.929], [3.239, 9.35, -2.929], [1.619, 0.935, -2.929], [3.239, 3.74, -2.929], [0.0, 5.61, -2.296], [1.619, 8.415, -2.296], [0.0, 0.0, -2.296], [1.619, 2.805, -2.296], [3.239, 5.61, -2.296], [4.858, 8.415, -2.296], [3.239, 0.0, -2.296], [4.858, 2.805, -2.296], [0.0, 5.61, -0.316], [1.619, 8.415, -0.316], [0.0, 0.0, -0.316], [1.619, 2.805, -0.316], [3.239, 5.61, -0.316], [4.858, 8.415, -0.316], [3.239, 0.0, -0.316], [4.858, 2.805, -0.316], [4.858, 6.545, 0.316], [6.478, 9.35, 0.316], [4.858, 0.935, 0.316], [6.478, 3.74, 0.316], [1.619, 6.545, 0.316], [3.239, 9.35, 0.316], [1.619, 0.935, 0.316], [3.239, 3.74, 0.316], [4.858, 6.545, 2.296], [6.478, 9.35, 2.296], [4.858, 0.935, 2.296], [6.478, 3.74, 2.296], [1.619, 6.545, 2.296], [3.239, 9.35, 2.296], [1.619, 0.935, 2.296], [3.239, 3.74, 2.296], [0.0, 5.61, 2.929], [1.619, 8.415, 2.929], [0.0, 0.0, 2.929], [1.619, 2.805, 2.929], [3.239, 5.61, 2.929], [4.858, 8.415, 2.929], [3.239, 0.0, 2.929], [4.858, 2.805, 2.929], [0.01, 5.605, 4.897], [1.627, 8.432, 4.895], [0.0, -0.0, 4.91], [1.613, 2.783, 4.898], [3.244, 5.591, 4.886], [4.852, 8.419, 4.901], [3.233, -0.002, 4.908], [4.844, 2.793, 4.897], [4.857, 6.537, 5.512], [6.477, 9.345, 5.545], [4.855, 0.932, 5.555], [6.47, 3.728, 5.519], [1.636, 6.553, 5.507], [3.242, 9.353, 5.573], [1.618, 0.928, 5.579], [3.226, 3.73, 5.55], [6.459, 3.704, 7.471], [4.85, 6.516, 7.462], [1.688, 6.59, 7.45], [6.477, 9.322, 7.509], [3.188, 3.721, 7.508], [4.844, 0.919, 7.523], [3.246, 9.372, 7.55], [1.625, 0.922, 7.559], [0.048, 5.613, 8.001], [6.46, 11.191, 8.155], [4.861, 8.363, 8.141], [1.62, 8.416, 8.19], [4.83, 2.811, 8.155], [3.248, 0.01, 8.219], [3.246, 5.593, 8.169], [1.577, 2.812, 8.2], [0.245, 5.708, 9.886], [0.042, 11.165, 10.108], [4.793, 8.281, 10.087], [4.773, 2.872, 10.094], [1.684, 8.476, 10.178], [3.262, 5.562, 10.136], [1.49, 2.76, 10.18], [3.224, -0.011, 10.235], [1.583, 0.919, 10.735], [3.316, 9.332, 10.746], [5.001, 6.345, 10.73], [1.732, 6.596, 10.829], [6.425, 9.283, 10.793], [4.923, 1.007, 10.8], [6.372, 3.902, 10.765], [3.13, 3.707, 10.869], [5.66, 5.119, 12.434], [5.687, 8.968, 12.791], [5.535, 1.353, 12.808], [2.651, 3.331, 13.065], [2.39, 6.986, 13.096], [2.466, 10.838, 13.36], [5.014, 3.436, 14.406], [5.031, 6.887, 14.389], [1.031, 5.058, 14.354], [5.046, 10.77, 14.629], [1.066, 1.627, 14.581], [1.09, 8.856, 14.627], [3.572, 1.527, 15.788], [3.414, 5.175, 15.746], [3.608, 8.79, 15.764], [0.274, 3.428, 16.506], [0.32, 6.899, 16.427], [0.471, 10.817, 16.484], [4.215, 3.418, 17.704], [4.235, 6.92, 17.693], [4.305, 10.773, 17.585], [1.808, 5.174, 17.905], [1.814, 8.786, 17.734], [1.804, 1.564, 17.779], [5.762, 5.177, 19.061], [5.746, 8.835, 18.856], [5.724, 1.495, 18.883], [2.49, 3.305, 19.788], [2.502, 7.058, 19.765], [2.479, 10.767, 19.548], [5.042, 3.271, 20.901], [5.048, 7.091, 20.902], [5.051, 10.762, 20.652], [1.03, 5.19, 21.096], [0.993, 8.971, 20.936], [0.997, 1.358, 20.935], [3.602, 5.185, 22.221], [3.605, 9.033, 22.106], [3.602, 1.297, 22.089]]}, "structure_relaxed_in_r2scan": {"lattice_angstrom": [[6.478, 0.0, 0.0], [0.0, 11.219, 0.0], [-0.216, 2.359, 39.125]], "species": ["Sn", "Sn", "Sn", "Pd", "Pd", "Pd", "Pd", "Pd", "Pd", "Sn", "Sn", "Sn", "Sn", "Sn", "Sn", "Zn", "Zn", "Zn", "Zn", "Zn", "Zn", "Zn", "O", "O", "O", "O", "Zn", "O", "O", "O", "O", "Zn", "Zn", "Zn", "Zn", "Zn", "Zn", "Zn", "Zn", "O", "O", "O", "O", "O", "O", "O", "O", "Zn", "Zn", "Zn", "Zn", "Zn", "Zn", "Zn", "Zn", "O", "O", "O", "O", "O", "O", "O", "O", "Zn", "Zn", "Zn", "Zn", "Zn", "Zn", "Zn", "Zn", "O", "O", "O", "O", "O", "O", "O", "O", "Zn", "Zn", "Zn", "Zn", "Zn", "Zn", "Zn", "Zn", "O", "O", "O", "O", "O", "O", "O", "O", "Zn", "Zn", "Zn", "Zn", "Zn", "Zn", "Zn", "Zn", "O", "O", "O", "O", "O", "O", "O", "O", "Zn", "Zn", "Zn", "Zn", "Zn", "Zn", "Zn", "Zn", "O", "O", "O", "O", "O", "O", "O", "O", "Zn", "Zn", "Zn", "Zn", "Zn", "Zn", "Zn", "Zn", "O", "O", "O", "O", "O", "O", "O", "O", "Zn", "Zn", "Zn", "Zn", "Zn", "Zn", "Zn", "Zn", "O", "O", "O", "O", "O", "O", "O", "O", "Sn", "Sn", "Sn", "Sn", "Sn", "Sn", "Pd", "Pd", "Pd", "Pd", "Pd", "Pd", "Sn", "Sn", "Sn", "Sn", "Sn", "Sn", "Pd", "Pd", "Pd", "Pd", "Pd", "Pd", "Sn", "Sn", "Sn", "Sn", "Sn", "Sn", "Pd", "Pd", "Pd", "Pd", "Pd", "Pd", "Sn", "Sn", "Sn"], "cartesian_positions_angstrom": [[0.579, 4.7, -16.211], [0.6, 0.92, -16.178], [0.435, 8.431, -16.27], [4.588, 0.89, -15.187], [2.039, 6.64, -15.135], [4.58, 4.761, -15.163], [2.05, 10.196, -15.093], [2.024, 2.822, -14.9], [4.598, 8.409, -14.856], [5.834, 2.818, -13.612], [6.062, 6.46, -13.561], [6.034, 10.395, -13.566], [2.727, 4.857, -13.282], [2.796, 0.8, -13.281], [2.536, 8.39, -13.2], [6.467, 5.693, -10.925], [6.436, 11.164, -10.928], [1.66, 8.402, -10.734], [3.198, 5.57, -10.774], [3.227, 0.068, -10.768], [1.641, 2.807, -10.524], [4.978, 2.793, -10.93], [0.041, 3.832, -10.165], [4.806, 6.534, -10.129], [4.893, 0.95, -10.156], [0.026, 9.318, -10.11], [4.839, 8.426, -10.526], [1.602, 6.533, -10.087], [1.523, 0.917, -10.114], [3.259, 9.438, -10.057], [3.336, 3.659, -10.134], [1.611, 6.538, -8.122], [4.876, 0.947, -8.181], [0.02, 9.354, -8.117], [1.588, 0.918, -8.125], [4.848, 6.525, -8.131], [3.237, 9.387, -8.072], [-0.003, 3.779, -8.167], [3.287, 3.721, -8.138], [4.862, 8.41, -7.526], [4.899, 2.803, -7.511], [1.623, 2.817, -7.558], [3.233, 5.59, -7.514], [3.242, 0.046, -7.508], [1.631, 8.414, -7.496], [-0.012, 5.621, -7.494], [6.46, 11.211, -7.493], [-0.003, 5.612, -5.518], [1.623, 8.416, -5.515], [-0.005, 0.004, -5.517], [1.621, 2.812, -5.561], [3.237, 5.603, -5.53], [4.86, 8.415, -5.535], [3.24, 0.02, -5.526], [4.87, 2.807, -5.533], [4.852, 6.548, -4.908], [6.476, 9.348, -4.907], [4.859, 0.943, -4.901], [6.488, 3.741, -4.908], [1.622, 6.544, -4.906], [3.244, 9.362, -4.914], [1.615, 0.948, -4.912], [3.242, 3.733, -4.915], [4.858, 6.545, -2.929], [6.478, 9.35, -2.929], [4.858, 0.935, -2.929], [6.478, 3.74, -2.929], [1.619, 6.545, -2.929], [3.239, 9.35, -2.929], [1.619, 0.935, -2.929], [3.239, 3.74, -2.929], [0.0, 5.61, -2.296], [1.619, 8.415, -2.296], [0.0, 0.0, -2.296], [1.619, 2.805, -2.296], [3.239, 5.61, -2.296], [4.858, 8.415, -2.296], [3.239, 0.0, -2.296], [4.858, 2.805, -2.296], [0.0, 5.61, -0.316], [1.619, 8.415, -0.316], [0.0, 0.0, -0.316], [1.619, 2.805, -0.316], [3.239, 5.61, -0.316], [4.858, 8.415, -0.316], [3.239, 0.0, -0.316], [4.858, 2.805, -0.316], [4.858, 6.545, 0.316], [6.478, 9.35, 0.316], [4.858, 0.935, 0.316], [6.478, 3.74, 0.316], [1.619, 6.545, 0.316], [3.239, 9.35, 0.316], [1.619, 0.935, 0.316], [3.239, 3.74, 0.316], [4.858, 6.545, 2.296], [6.478, 9.35, 2.296], [4.858, 0.935, 2.296], [6.478, 3.74, 2.296], [1.619, 6.545, 2.296], [3.239, 9.35, 2.296], [1.619, 0.935, 2.296], [3.239, 3.74, 2.296], [0.0, 5.61, 2.929], [1.619, 8.415, 2.929], [0.0, 0.0, 2.929], [1.619, 2.805, 2.929], [3.239, 5.61, 2.929], [4.858, 8.415, 2.929], [3.239, 0.0, 2.929], [4.858, 2.805, 2.929], [0.008, 5.609, 4.909], [1.627, 8.432, 4.907], [0.001, 0.003, 4.92], [1.61, 2.777, 4.907], [3.234, 5.591, 4.892], [4.843, 8.423, 4.906], [3.226, -0.003, 4.921], [4.834, 2.795, 4.899], [4.848, 6.539, 5.491], [6.47, 9.345, 5.528], [4.851, 0.934, 5.543], [6.463, 3.723, 5.497], [1.634, 6.554, 5.505], [3.239, 9.355, 5.575], [1.615, 0.927, 5.587], [3.22, 3.729, 5.545], [6.437, 3.69, 7.458], [4.822, 6.515, 7.452], [1.678, 6.586, 7.471], [6.457, 9.315, 7.503], [3.176, 3.725, 7.518], [4.838, 0.929, 7.521], [3.239, 9.368, 7.577], [1.614, 0.921, 7.597], [0.019, 5.6, 7.937], [6.438, 11.182, 8.135], [4.854, 8.352, 8.142], [1.602, 8.424, 8.159], [4.814, 2.811, 8.167], [3.252, 0.013, 8.204], [3.238, 5.587, 8.168], [1.56, 2.821, 8.181], [0.164, 5.671, 9.827], [0.013, 11.154, 10.097], [4.774, 8.248, 10.104], [4.735, 2.887, 10.116], [1.651, 8.441, 10.172], [3.213, 5.571, 10.164], [1.463, 2.79, 10.179], [3.216, -0.006, 10.232], [1.563, 0.93, 10.604], [3.288, 9.324, 10.668], [4.974, 6.319, 10.747], [1.635, 6.561, 10.676], [6.384, 9.279, 10.812], [4.932, 1.023, 10.83], [6.335, 3.899, 10.779], [3.096, 3.707, 10.882], [5.72, 5.156, 12.46], [5.78, 8.985, 12.828], [5.487, 1.33, 12.832], [2.584, 3.362, 13.094], [2.491, 7.092, 13.152], [2.496, 10.799, 13.235], [4.982, 3.428, 14.371], [5.087, 6.951, 14.435], [1.044, 5.166, 14.409], [5.058, 10.75, 14.648], [1.062, 1.549, 14.497], [1.124, 8.904, 14.682], [3.509, 1.481, 15.743], [3.464, 5.223, 15.718], [3.597, 8.818, 15.788], [0.302, 3.361, 16.432], [0.36, 6.969, 16.491], [0.454, 10.84, 16.534], [4.236, 3.371, 17.622], [4.264, 6.954, 17.712], [4.313, 10.808, 17.616], [1.832, 5.125, 17.824], [1.845, 8.855, 17.794], [1.828, 1.562, 17.815], [5.788, 5.138, 19.004], [5.764, 8.872, 18.9], [5.754, 1.513, 18.917], [2.565, 3.32, 19.744], [2.51, 7.026, 19.714], [2.512, 10.796, 19.602], [5.092, 3.303, 20.933], [5.083, 7.041, 20.888], [5.085, 10.792, 20.735], [1.062, 5.164, 21.053], [1.042, 8.935, 20.943], [1.047, 1.425, 20.957], [3.604, 5.187, 22.186], [3.641, 8.988, 22.079], [3.639, 1.348, 22.106]]}}, {"contact_face": "(001)", "contact_strains_percent": [5.6, -4.8], "area_angstrom2": 72.7, "formula": "O72Pd24Sn24Zn72", "electron_barrier_eV": 0.61, "hole_barrier_eV": 1.89, "interface_energy_J_per_m2": 1.45, "rough_electron_barrier_at_the_opposite_face_eV": -0.11, "k_mesh": [4, 2, 1], "largest_force_eV_per_angstrom": 0.018, "relaxation_settled": true, "thickest_mixed_layer_angstrom": 0.0, "contact_atoms": 48, "contact_atoms_over_3.6_angstrom_from_the_semiconductors": 34, "structure_from_the_learned_potential": {"lattice_angstrom": [[6.478, 0.0, 0.0], [0.0, 11.219, 0.0], [2.246, -5.336, 36.864]], "species": ["Sn", "Sn", "Sn", "Sn", "Sn", "Sn", "Pd", "Pd", "Pd", "Pd", "Pd", "Pd", "Sn", "Sn", "Sn", "Zn", "Zn", "Zn", "O", "O", "O", "O", "O", "Zn", "O", "Zn", "Zn", "Zn", "O", "O", "Zn", "Zn", "Zn", "O", "O", "Zn", "O", "Zn", "Zn", "O", "Zn", "O", "O", "O", "O", "Zn", "Zn", "Zn", "Zn", "Zn", "Zn", "Zn", "Zn", "Zn", "Zn", "O", "O", "O", "O", "O", "O", "O", "O", "Zn", "Zn", "Zn", "Zn", "Zn", "Zn", "Zn", "Zn", "O", "O", "O", "O", "O", "O", "O", "O", "Zn", "Zn", "Zn", "Zn", "Zn", "Zn", "Zn", "Zn", "O", "O", "O", "O", "O", "O", "O", "O", "Zn", "Zn", "Zn", "Zn", "Zn", "Zn", "Zn", "Zn", "O", "O", "O", "O", "O", "O", "O", "O", "Zn", "Zn", "Zn", "Zn", "Zn", "Zn", "Zn", "Zn", "O", "O", "O", "O", "O", "O", "O", "O", "Zn", "Zn", "Zn", "Zn", "Zn", "Zn", "Zn", "Zn", "O", "O", "O", "O", "O", "O", "O", "O", "Zn", "Zn", "Zn", "Zn", "Zn", "Zn", "Zn", "Zn", "O", "O", "O", "O", "O", "O", "O", "O", "Sn", "Sn", "Sn", "Pd", "Pd", "Pd", "Pd", "Pd", "Pd", "Sn", "Sn", "Sn", "Sn", "Sn", "Sn", "Pd", "Pd", "Pd", "Pd", "Pd", "Pd", "Sn", "Sn", "Sn", "Sn", "Sn", "Sn", "Pd", "Pd", "Pd", "Pd", "Pd", "Pd"], "cartesian_positions_angstrom": [[5.422, 11.479, -15.908], [5.433, 7.783, -15.715], [5.334, 3.984, -15.958], [2.842, 2.059, -14.734], [2.883, 5.865, -14.747], [3.002, 9.694, -14.56], [0.877, 11.305, -14.09], [1.103, 7.917, -13.946], [1.006, 4.018, -14.457], [4.364, 11.71, -13.28], [3.976, 7.528, -13.091], [4.17, 3.945, -13.325], [6.123, 5.831, -13.028], [6.366, 2.265, -12.91], [5.798, 9.506, -12.866], [1.565, 2.828, -10.7], [3.262, 11.235, -10.873], [3.337, 5.641, -10.959], [4.828, 0.974, -10.068], [6.526, 9.313, -10.202], [1.655, 0.934, -10.144], [3.171, 3.795, -10.161], [-0.047, 3.726, -10.007], [1.712, 8.335, -11.086], [1.734, 6.559, -10.157], [4.774, 2.851, -10.774], [-0.016, 11.254, -10.553], [0.061, 5.619, -10.406], [3.173, 9.385, -10.18], [4.859, 6.514, -9.975], [4.78, 8.337, -10.638], [1.641, 0.936, -8.118], [3.222, 3.765, -8.137], [0.006, 11.212, -7.566], [4.818, 2.818, -7.489], [-0.019, 3.725, -8.018], [1.624, 8.423, -7.527], [1.682, 6.573, -8.146], [3.209, 9.369, -8.181], [4.847, 8.458, -7.545], [4.848, 6.55, -8.0], [0.046, 5.634, -7.528], [3.232, -0.009, -7.509], [1.628, 2.797, -7.516], [3.235, 5.601, -7.477], [4.837, 0.951, -8.076], [0.02, 9.329, -8.164], [0.016, 5.621, -5.52], [1.62, 8.422, -5.532], [0.001, -0.004, -5.55], [1.622, 2.799, -5.516], [3.236, 5.61, -5.489], [4.856, 8.435, -5.537], [3.236, -0.006, -5.516], [4.847, 2.806, -5.497], [4.867, 6.559, -4.928], [6.479, 9.356, -4.924], [4.862, 0.929, -4.923], [6.478, 3.747, -4.924], [1.622, 6.559, -4.91], [3.236, 9.348, -4.914], [1.614, 0.931, -4.922], [3.231, 3.741, -4.904], [4.858, 6.545, -2.929], [6.478, 9.35, -2.929], [4.858, 0.935, -2.929], [6.478, 3.74, -2.929], [1.619, 6.545, -2.929], [3.239, 9.35, -2.929], [1.619, 0.935, -2.929], [3.239, 3.74, -2.929], [0.0, 5.61, -2.296], [1.619, 8.415, -2.296], [0.0, 0.0, -2.296], [1.619, 2.805, -2.296], [3.239, 5.61, -2.296], [4.858, 8.415, -2.296], [3.239, 0.0, -2.296], [4.858, 2.805, -2.296], [0.0, 5.61, -0.316], [1.619, 8.415, -0.316], [0.0, 0.0, -0.316], [1.619, 2.805, -0.316], [3.239, 5.61, -0.316], [4.858, 8.415, -0.316], [3.239, 0.0, -0.316], [4.858, 2.805, -0.316], [4.858, 6.545, 0.316], [6.478, 9.35, 0.316], [4.858, 0.935, 0.316], [6.478, 3.74, 0.316], [1.619, 6.545, 0.316], [3.239, 9.35, 0.316], [1.619, 0.935, 0.316], [3.239, 3.74, 0.316], [4.858, 6.545, 2.296], [6.478, 9.35, 2.296], [4.858, 0.935, 2.296], [6.478, 3.74, 2.296], [1.619, 6.545, 2.296], [3.239, 9.35, 2.296], [1.619, 0.935, 2.296], [3.239, 3.74, 2.296], [0.0, 5.61, 2.929], [1.619, 8.415, 2.929], [0.0, 0.0, 2.929], [1.619, 2.805, 2.929], [3.239, 5.61, 2.929], [4.858, 8.415, 2.929], [3.239, 0.0, 2.929], [4.858, 2.805, 2.929], [0.008, 5.633, 4.9], [1.616, 8.412, 4.911], [0.004, -0.021, 4.901], [1.618, 2.776, 4.89], [3.228, 5.616, 4.906], [4.864, 8.416, 4.917], [3.223, -0.008, 4.91], [4.859, 2.795, 4.908], [4.855, 6.542, 5.537], [6.483, 9.345, 5.578], [4.859, 0.915, 5.51], [6.489, 3.75, 5.478], [1.621, 6.554, 5.574], [3.237, 9.343, 5.545], [1.606, 0.924, 5.567], [3.227, 3.734, 5.493], [0.058, 3.793, 7.427], [3.19, 3.713, 7.452], [4.88, 0.868, 7.476], [4.849, 6.509, 7.511], [3.226, 9.333, 7.52], [0.03, 9.354, 7.565], [1.567, 0.922, 7.551], [1.623, 6.58, 7.565], [4.882, 2.801, 7.915], [3.232, 0.0, 8.113], [4.859, 8.392, 8.122], [3.233, 5.56, 8.129], [6.477, 5.613, 8.162], [1.595, 2.807, 8.161], [1.637, 8.434, 8.246], [6.451, 11.206, 8.266], [5.052, 2.901, 9.788], [4.93, 8.384, 10.059], [3.166, 0.095, 10.059], [3.135, 5.47, 10.095], [0.087, 5.637, 10.163], [1.55, 2.766, 10.169], [1.647, 8.398, 10.283], [6.487, 11.198, 10.313], [1.678, 6.528, 10.724], [1.609, 0.945, 10.782], [3.333, 3.542, 10.668], [4.79, 6.482, 10.687], [4.792, 1.115, 10.727], [6.462, 9.292, 10.848], [3.355, 9.439, 10.776], [-0.015, 3.781, 10.777], [4.012, 2.357, 12.332], [4.057, 9.803, 12.724], [4.487, 6.279, 12.747], [6.018, 4.038, 13.029], [6.248, 8.31, 13.17], [6.01, 0.476, 13.326], [3.018, 4.322, 13.962], [3.08, 0.636, 14.092], [2.932, 7.942, 14.206], [0.989, 6.089, 14.321], [1.075, 2.403, 14.483], [1.167, 10.018, 14.618], [5.116, 4.238, 15.589], [5.143, 8.023, 15.71], [5.082, 0.6, 15.839], [3.088, 2.511, 16.333], [3.083, 6.039, 16.324], [3.177, 9.914, 16.41], [6.453, 2.49, 17.148], [6.431, 6.076, 17.048], [6.438, 9.909, 17.187], [1.865, 4.293, 17.911], [1.871, 7.965, 17.747], [1.878, 0.6, 17.805], [4.363, 2.446, 18.85], [4.396, 6.085, 18.81], [4.386, 9.92, 18.95], [6.281, 4.24, 19.655], [6.289, 7.96, 19.512], [6.334, 0.649, 19.587], [3.193, 4.276, 20.416], [3.133, 7.932, 20.294], [3.082, 0.635, 20.351]]}, "structure_relaxed_in_r2scan": {"lattice_angstrom": [[6.478, 0.0, 0.0], [0.0, 11.219, 0.0], [2.281, -5.385, 36.919]], "species": ["Sn", "Sn", "Sn", "Sn", "Sn", "Sn", "Pd", "Pd", "Pd", "Pd", "Pd", "Pd", "Sn", "Sn", "Sn", "Zn", "Zn", "Zn", "O", "O", "O", "O", "O", "Zn", "O", "Zn", "Zn", "Zn", "O", "O", "Zn", "Zn", "Zn", "O", "O", "Zn", "O", "Zn", "Zn", "O", "Zn", "O", "O", "O", "O", "Zn", "Zn", "Zn", "Zn", "Zn", "Zn", "Zn", "Zn", "Zn", "Zn", "O", "O", "O", "O", "O", "O", "O", "O", "Zn", "Zn", "Zn", "Zn", "Zn", "Zn", "Zn", "Zn", "O", "O", "O", "O", "O", "O", "O", "O", "Zn", "Zn", "Zn", "Zn", "Zn", "Zn", "Zn", "Zn", "O", "O", "O", "O", "O", "O", "O", "O", "Zn", "Zn", "Zn", "Zn", "Zn", "Zn", "Zn", "Zn", "O", "O", "O", "O", "O", "O", "O", "O", "Zn", "Zn", "Zn", "Zn", "Zn", "Zn", "Zn", "Zn", "O", "O", "O", "O", "O", "O", "O", "O", "Zn", "Zn", "Zn", "Zn", "Zn", "Zn", "Zn", "Zn", "O", "O", "O", "O", "O", "O", "O", "O", "Zn", "Zn", "Zn", "Zn", "Zn", "Zn", "Zn", "Zn", "O", "O", "O", "O", "O", "O", "O", "O", "Sn", "Sn", "Sn", "Pd", "Pd", "Pd", "Pd", "Pd", "Pd", "Sn", "Sn", "Sn", "Sn", "Sn", "Sn", "Pd", "Pd", "Pd", "Pd", "Pd", "Pd", "Sn", "Sn", "Sn", "Sn", "Sn", "Sn", "Pd", "Pd", "Pd", "Pd", "Pd", "Pd"], "cartesian_positions_angstrom": [[5.38, 11.526, -15.93], [5.386, 7.782, -15.739], [5.308, 4.016, -15.945], [2.79, 2.094, -14.748], [2.875, 5.882, -14.738], [2.953, 9.72, -14.598], [0.872, 11.365, -14.181], [1.055, 7.903, -14.028], [0.967, 4.072, -14.459], [4.318, 11.743, -13.284], [3.863, 7.616, -13.067], [4.156, 3.936, -13.336], [6.031, 5.88, -13.028], [6.359, 2.28, -12.919], [5.793, 9.535, -12.935], [1.526, 2.806, -10.77], [3.286, 11.219, -10.853], [3.36, 5.642, -10.986], [4.858, 0.95, -10.082], [6.536, 9.28, -10.179], [1.667, 0.912, -10.15], [3.138, 3.778, -10.188], [-0.076, 3.717, -10.016], [1.704, 8.32, -11.11], [1.753, 6.546, -10.164], [4.739, 2.834, -10.815], [0.008, 11.211, -10.594], [0.083, 5.598, -10.48], [3.174, 9.367, -10.182], [4.884, 6.518, -9.992], [4.794, 8.34, -10.685], [1.648, 0.93, -8.145], [3.217, 3.759, -8.186], [0.014, 11.203, -7.557], [4.812, 2.81, -7.495], [-0.02, 3.721, -8.05], [1.631, 8.408, -7.51], [1.69, 6.563, -8.175], [3.212, 9.355, -8.198], [4.85, 8.446, -7.533], [4.861, 6.539, -8.035], [0.057, 5.624, -7.516], [3.24, -0.018, -7.507], [1.627, 2.79, -7.515], [3.245, 5.589, -7.476], [4.847, 0.94, -8.102], [0.026, 9.312, -8.177], [0.02, 5.618, -5.529], [1.624, 8.417, -5.534], [0.006, -0.007, -5.56], [1.623, 2.798, -5.531], [3.24, 5.606, -5.505], [4.858, 8.43, -5.545], [3.239, -0.008, -5.528], [4.845, 2.805, -5.516], [4.87, 6.553, -4.919], [6.481, 9.352, -4.914], [4.866, 0.927, -4.917], [6.477, 3.741, -4.918], [1.628, 6.552, -4.9], [3.241, 9.347, -4.905], [1.617, 0.929, -4.914], [3.231, 3.736, -4.897], [4.858, 6.545, -2.929], [6.478, 9.35, -2.929], [4.858, 0.935, -2.929], [6.478, 3.74, -2.929], [1.619, 6.545, -2.929], [3.239, 9.35, -2.929], [1.619, 0.935, -2.929], [3.239, 3.74, -2.929], [0.0, 5.61, -2.296], [1.619, 8.415, -2.296], [0.0, 0.0, -2.296], [1.619, 2.805, -2.296], [3.239, 5.61, -2.296], [4.858, 8.415, -2.296], [3.239, 0.0, -2.296], [4.858, 2.805, -2.296], [0.0, 5.61, -0.316], [1.619, 8.415, -0.316], [0.0, 0.0, -0.316], [1.619, 2.805, -0.316], [3.239, 5.61, -0.316], [4.858, 8.415, -0.316], [3.239, 0.0, -0.316], [4.858, 2.805, -0.316], [4.858, 6.545, 0.316], [6.478, 9.35, 0.316], [4.858, 0.935, 0.316], [6.478, 3.74, 0.316], [1.619, 6.545, 0.316], [3.239, 9.35, 0.316], [1.619, 0.935, 0.316], [3.239, 3.74, 0.316], [4.858, 6.545, 2.296], [6.478, 9.35, 2.296], [4.858, 0.935, 2.296], [6.478, 3.74, 2.296], [1.619, 6.545, 2.296], [3.239, 9.35, 2.296], [1.619, 0.935, 2.296], [3.239, 3.74, 2.296], [0.0, 5.61, 2.929], [1.619, 8.415, 2.929], [0.0, 0.0, 2.929], [1.619, 2.805, 2.929], [3.239, 5.61, 2.929], [4.858, 8.415, 2.929], [3.239, 0.0, 2.929], [4.858, 2.805, 2.929], [0.009, 5.643, 4.903], [1.617, 8.417, 4.916], [0.006, -0.017, 4.906], [1.618, 2.78, 4.894], [3.224, 5.624, 4.91], [4.864, 8.423, 4.921], [3.222, -0.001, 4.915], [4.862, 2.804, 4.912], [4.852, 6.546, 5.53], [6.483, 9.347, 5.575], [4.86, 0.92, 5.497], [6.493, 3.76, 5.47], [1.62, 6.561, 5.58], [3.237, 9.348, 5.54], [1.605, 0.928, 5.566], [3.226, 3.741, 5.483], [0.066, 3.807, 7.425], [3.19, 3.719, 7.448], [4.88, 0.881, 7.469], [4.842, 6.514, 7.51], [3.228, 9.344, 7.523], [0.028, 9.356, 7.572], [1.567, 0.931, 7.563], [1.619, 6.592, 7.583], [4.886, 2.816, 7.892], [3.237, 0.01, 8.101], [4.855, 8.394, 8.119], [3.229, 5.564, 8.124], [6.469, 5.625, 8.159], [1.597, 2.817, 8.151], [1.64, 8.448, 8.246], [6.445, 11.211, 8.242], [5.06, 2.924, 9.765], [4.92, 8.381, 10.059], [3.185, 0.114, 10.053], [3.126, 5.471, 10.094], [0.071, 5.653, 10.171], [1.557, 2.781, 10.178], [1.642, 8.426, 10.302], [6.48, 11.202, 10.301], [1.671, 6.546, 10.697], [1.605, 0.948, 10.726], [3.346, 3.55, 10.673], [4.768, 6.484, 10.702], [4.807, 1.142, 10.693], [6.445, 9.305, 10.829], [3.362, 9.461, 10.785], [-0.008, 3.791, 10.762], [4.09, 2.38, 12.326], [4.053, 9.815, 12.729], [4.475, 6.237, 12.758], [6.053, 4.087, 13.08], [6.182, 8.248, 13.245], [5.994, 0.483, 13.346], [3.027, 4.288, 13.966], [3.052, 0.658, 14.02], [2.955, 7.92, 14.164], [1.024, 6.074, 14.379], [1.078, 2.407, 14.511], [1.177, 9.986, 14.589], [5.091, 4.226, 15.647], [5.101, 8.028, 15.752], [5.038, 0.555, 15.834], [3.102, 2.449, 16.357], [3.102, 6.064, 16.34], [3.149, 9.894, 16.435], [6.443, 2.428, 17.129], [6.42, 6.095, 17.057], [6.447, 9.9, 17.153], [1.859, 4.27, 17.908], [1.862, 7.958, 17.807], [1.884, 0.574, 17.877], [4.395, 2.421, 18.874], [4.392, 6.07, 18.853], [4.399, 9.903, 18.951], [6.301, 4.234, 19.66], [6.276, 7.953, 19.541], [6.308, 0.594, 19.608], [3.158, 4.239, 20.391], [3.122, 7.937, 20.297], [3.105, 0.606, 20.364]]}}], "notes_on_the_results": {"notes": ["at electron barriers under 0.37 eV the Fermi level is inside r²SCAN's own conduction band, whose electrons may hold the barrier up", "the search could add or remove atoms at the chemical potentials given, as if from a reservoir, and the interface energy includes what that gained; had the two crystals been their only source, with pure elements left over, the same cells would give 1.63 J/m², or less if those elements reacted in turn"]}, "run_times": ["structure search with the learned potential PET-MAD, 2 runs (192 to 198 atoms): 596 to 852 s each on 16 vCPUs (AMD EPYC, Intel Xeon).", "r²SCAN relaxation in our DFT code, 2 runs (192 to 198 atoms): 443 to 566 s each on 16 vCPUs (Intel Xeon).", "r²SCAN single point in our DFT code (198 atoms): 1,761 s on 16 vCPUs (Intel Xeon).", "r²SCAN single point in our DFT code (192 atoms): 198 s on 16 vCPUs (Intel Xeon)."]}